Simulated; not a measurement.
{"formula": "TlI", "space_group": "Pm-3m", "property": "relaxed structure and ground state", "method": {"name": "vdW-DF-cx", "program": "VASP 6.6.1", "in_general": "The crystal is relaxed with density functional theory in VASP, a plane-wave PAW code, using vdW-DF-cx, a nonlocal van der Waals functional, with spin. DFT starts from a learned potential's guess (PET-MAD or PET-OMat) where that lies near the starting structure, and from the starting structure too where the guess goes far. A few collinear magnetic orders are tried wherever a moment survives, and the relaxation keeps the starting symmetry unless such an order lowers it. All this is at 0 K, for perfectly ordered crystals, without zero-point energy, spin–orbit coupling or a Hubbard U. VASP gives the energies, forces and stresses, and our own optimiser moves the atoms and the cell, with the stress corrected for the finite cutoff.", "caveats": ["Spin–orbit coupling, which is left out, may narrow this gap. In our tests on 202 insulators with thallium, pooled over methods from PBE and r²SCAN to hybrids and G₀W₀, it took 0.15 eV off the gap in the median, and up to 1.0."]}, "structure": {"cell": {"a": 4.155}, "sites": [["Tl", "1a", 0, 0, 0], ["I", "1b", 0.5, 0.5, 0.5]], "relaxed_in": "vdW-DF-cx", "starting_structure": "a calculated one from the Materials Project", "before_relaxation": {"space_group": "Pm-3m", "cell": {"a": 4.238}, "sites": [["Tl", "1a", 0, 0, 0], ["I", "1b", 0.5, 0.5, 0.5]]}}, "values": {"volume_Å3_per_atom": 35.86, "density_g_per_cm3": 7.67, "formation_energy_eV_per_atom": -0.607, "band_gap_eV": 1.47, "least_direct_gap_eV": 1.89, "magnetic_order": "none"}, "notes_on_the_results": {"notes": ["Relaxed TlI: space group Pm-3m, 2 atoms in the primitive cell, 35.86 Å³ per atom, 7.67 g/cm³", "Neighbours: Tl has 8 I at 3.60 Å [TlI₈ cube]. I has 8 Tl at 3.60 Å.", "Formation energy: −0.607 eV per atom, from hcp Tl (space group P6_3/mmc) and solid I₂ (space group Cmce).", "Magnetism: no moments survive from a start with parallel spins.", "Band gap (vdW-DF-cx): 1.47 eV, indirect, from a point near k = (0.17, 0.17, 0.17) to R. The least direct gap is 1.89 eV, at X. Spin–orbit coupling, which is left out, may narrow this gap. In our tests on 202 insulators with thallium, pooled over methods from PBE and r²SCAN to hybrids and G₀W₀, it took 0.15 eV off the gap in the median, and up to 1.0. Here k is in the reciprocal axes of the conventional cell."]}, "run_times": {"this_calculation": ["VASP, vdW-DF-cx single point (2 atoms, 54 k-points, spin-polarised, light settings): 22 s on 16 vCPUs (AMD EPYC).", "The learned potential PET-OMat, finite-difference Hessian to precondition DFT's relaxation, 2 runs (2 atoms): 8 to 9 s each on 4 vCPUs (AMD EPYC).", "VASP, vdW-DF-cx relaxation, 2 runs (2 atoms): 42 s (54 k-points, 5 steps) and 2.0 min (7×7×7 k-mesh, 3 steps) on 16 vCPUs.", "VASP, vdW-DF-cx single point with band energies (2 atoms, 128 k-points, bands at 75 k-points): 23 s on 16 vCPUs (AMD EPYC).", "Together these used 57 vCPU-minutes."]}}